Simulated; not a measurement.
{"formula": "V6WFe", "space_group": "Amm2", "property": "magnetic ground state among collinear orders", "method": {"name": "r²SCAN", "program": "dft", "known_error": "On metals of V to Ni other than oxides and halides in our tests, it told rightly whether a magnet has a net moment or is an antiferromagnet in 82 of 96, made strong magnets' net moments 14% too large on average, and gave moments to 13 of 22 that have no magnetic order. Its competing phases and elements may have used any of our builds. Put on one zero, their energies agreed within 0.13 meV per atom in nine of ten, but about one magnetic run in fifty ended in another state."}, "notes": ["The moments are spins alone, and a site's is that within a sphere whose radius is about 0.4 of its atom's shortest bond.", "A label such as V2 counts that element's sites, in the structure's order.", "The values with spin–orbit coupling rest on a further run, with no atom moved and the spins started along c. All the others leave it out.", "Moments that are too large can reverse the polarisation's sign, as they do in iron.", "r²SCAN puts the magnetic metals Cr, Fe and Co too low in energy beside many of their compounds, so one that has been made can seem unstable, most of all where that element is among its competing phases.", "In our tests r²SCAN made most magnetic metals' net moments too large, a few by over half. A weak moment can be several times too large, and even a large one may not be real."], "caution": "Some of these results are doubtful; see the notes after them.", "structure": {"cell": {"a": 4.233, "b": 5.982, "c": 8.388}, "sites": [["V", "2a", 0, 0, 0], ["V", "2b", 0.5, 0, 0.2403], ["V", "4d", 0, 0.2482, 0.7448], ["V", "4e", 0.5, 0.2463, 0.9934], ["W", "2a", 0, 0, 0.4928], ["Fe", "2b", 0.5, 0, 0.7461]], "relaxed_in": "r²SCAN", "starting_structure": "a calculated one from the Alexandria database"}, "values": {"magnetic_order": "ferrimagnetic", "kind_of_order_is_decided_in_this_method": true, "net_moment_μB_per_formula_unit": 1.1, "magnetisation_T": 0.12, "site_moments_μB": {"V2": 0.33, "V3": 0.51, "V4": 0.53, "W": -0.14, "Fe": -1.74}, "spin_polarisation_at_fermi_level_percent": -31, "with_spin_orbit": {"sizes_of_spin_moments_μB": {"V": {"from": 0.01, "to": 0.53}, "Fe": 1.75}, "net_spin_moment_μB_per_formula_unit": 0.88}, "without_it_on_the_same_k_points": {"sizes_of_spin_moments_μB": {"V": {"from": 0.03, "to": 0.53}, "Fe": 1.76}, "net_spin_moment_μB_per_formula_unit": 0.96}, "list_of_orders": [{"order": "parallel spins on Fe with V2, V3 and V4 opposed", "energy_meV_per_magnetic_atom": 0}, {"order": "no moments", "energy_meV_per_magnetic_atom": 24}]}, "ground_state": {"method": "r²SCAN", "program": "dft", "energy_above_hull_meV_per_atom": 31}, "notes_on_the_results": {"notes": ["By their coarse meshes of k-points, the list's energies can be several meV off.", "The polarisation is averaged over about 0.1 eV, and is negative since it favours the minority spin.", "Spins are opposed in all of the Fe–V4 pairs at 2.54 Å and in all of the Fe–V3 pairs at 2.59 Å.", "This is the lowest state found from 18 collinear starts. The list's distances and energies, per magnetic atom, are from rougher runs with fewer k-points, on the structure relaxed from parallel spins. With the two compared states relaxed and with the full k-points, the best other state whose large spins aren't parallel lies 16.4 meV per magnetic atom higher. The atoms that count as magnetic here are 2/3 of the V and all of the Fe."]}}